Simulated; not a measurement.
{"formula": "Sr14Sn3As12", "space_group": "R3", "property": "infrared spectrum", "method": {"name": "r²SCAN+rVV10, from the harmonic vibrations at Γ and the Born charges, with the response to a field in r²SCAN", "program": "dft", "known_error": "In our tests of r²SCAN on 200 measured infrared and Raman lines of 41 crystals, half of the frequencies were within 1.6% and nine in ten within 7%, soft ones worst, but no intensity was compared with a measurement."}, "notes": ["By symmetry, the optical modes are 28A + 28E, seen in both Raman and infrared spectra.", "Only a few kinds of bond are examined in naming a mode's motion, so it may also stretch others.", "The lines are at their harmonic, transverse frequencies. Stability away from Γ wasn't calculated. Intensities are areas, averaged over directions and for a mole of the formula as it's written. A relative one has the largest as 100. Brackets give the direction of the field that is absorbed. Only the main shares of the kinetic energy are given.", "The values leave out spin–orbit coupling.", "The remaining notes are on the crystal's structure and ground state.", "The gap in r²SCAN+rVV10 is typically 20 to 30% too narrow, by our tests."], "caution": "Some of these results are doubtful; see the notes after them.", "structure": {"cell": {"a": 13.058, "c": 17.267}, "sites": [["Sr", "3a", 0, 0, 0], ["Sr", "3a", 0, 0, 0.2139], ["Sr", "9b", 0.0423, 0.4435, 0.8244], ["Sr", "9b", 0.046, 0.5951, 0.5825], ["Sr", "9b", 0.0476, 0.5972, 0.0881], ["Sr", "9b", 0.0721, 0.4771, 0.3423], ["Sn", "3a", 0, 0, 0.4011], ["Sn", "3a", 0, 0, 0.5653], ["Sn", "3a", 0, 0, 0.792], ["As", "9b", 0.1605, 0.7094, 0.768], ["As", "9b", 0.1671, 0.4629, 0.0086], ["As", "9b", 0.1694, 0.7205, 0.2627], ["As", "9b", 0.1705, 0.4564, 0.5278]], "relaxed_in": "r²SCAN+rVV10", "starting_structure": "a calculated one from the Materials Project"}, "values": {"infrared_active_lines": 56, "strongest_line_cm-1": 162, "its_intensity_km_per_mol": 816, "total_intensity_km_per_mol": 7961, "highest_polar_longitudinal_frequency_cm-1": 220, "lines": [{"frequency_cm-1": 50, "symmetry": "E (⊥ c)", "relative_intensity": 2, "raman_active": true, "kinetic_energy": "Sr 62%, As 22%, Sn 16%"}, {"frequency_cm-1": 52, "symmetry": "A (∥ c)", "relative_intensity": 4, "raman_active": true, "kinetic_energy": "Sr 51%, Sn 36%"}, {"frequency_cm-1": 53, "symmetry": "E (⊥ c)", "relative_intensity": 3, "raman_active": true, "kinetic_energy": "Sr 68%, As 24%"}, {"frequency_cm-1": 58, "symmetry": "E (⊥ c)", "relative_intensity": 0, "raman_active": true, "kinetic_energy": "Sr 79%"}, {"frequency_cm-1": 66, "symmetry": "E (⊥ c)", "relative_intensity": 5, "raman_active": true, "kinetic_energy": "Sr 57%, As 29%"}, {"frequency_cm-1": 67, "symmetry": "A (∥ c)", "relative_intensity": 3, "raman_active": true, "kinetic_energy": "Sr 77%, As 22%"}, {"frequency_cm-1": 69, "symmetry": "E (⊥ c)", "relative_intensity": 3, "raman_active": true, "kinetic_energy": "Sr 46%, As 32%, Sn 22%"}, {"frequency_cm-1": 72, "symmetry": "A (∥ c)", "relative_intensity": 0, "raman_active": true, "kinetic_energy": "Sr 62%, Sn 20%, As 18%"}, {"frequency_cm-1": 73, "symmetry": "E (⊥ c)", "relative_intensity": 2, "raman_active": true, "kinetic_energy": "Sr 57%, As 27%, Sn 16%"}, {"frequency_cm-1": 73, "symmetry": "A (∥ c)", "relative_intensity": 0, "raman_active": true, "kinetic_energy": "Sr 59%, As 40%"}, {"frequency_cm-1": 76, "symmetry": "A (∥ c)", "relative_intensity": 7, "raman_active": true, "kinetic_energy": "Sr 66%, As 25%"}, {"frequency_cm-1": 78, "symmetry": "E (⊥ c)", "relative_intensity": 14, "raman_active": true, "kinetic_energy": "Sr 53%, As 29%, Sn 18%"}, {"frequency_cm-1": 83, "symmetry": "A (∥ c)", "relative_intensity": 4, "raman_active": true, "kinetic_energy": "Sr 71%, As 22%"}, {"frequency_cm-1": 84, "symmetry": "A (∥ c)", "relative_intensity": 26, "raman_active": true, "kinetic_energy": "Sr 70%, As 19%"}, {"frequency_cm-1": 87, "symmetry": "E (⊥ c)", "relative_intensity": 13, "raman_active": true, "kinetic_energy": "Sr 51%, As 36%"}, {"frequency_cm-1": 91, "symmetry": "E (⊥ c)", "relative_intensity": 20, "raman_active": true, "kinetic_energy": "Sr 49%, As 27%, Sn 23%"}, {"frequency_cm-1": 93, "symmetry": "A (∥ c)", "relative_intensity": 0, "raman_active": true, "kinetic_energy": "Sr 69%, As 21%"}, {"frequency_cm-1": 96, "symmetry": "A (∥ c)", "relative_intensity": 42, "raman_active": true, "kinetic_energy": "Sr 49%, As 43%"}, {"frequency_cm-1": 99, "symmetry": "A (∥ c)", "relative_intensity": 0, "raman_active": true, "kinetic_energy": "Sr 56%, As 25%, Sn 18%"}, {"frequency_cm-1": 102, "symmetry": "E (⊥ c)", "relative_intensity": 14, "raman_active": true, "kinetic_energy": "Sr 54%, As 38%"}, {"frequency_cm-1": 105, "symmetry": "E (⊥ c)", "relative_intensity": 10, "raman_active": true, "kinetic_energy": "Sr 62%, As 33%"}, {"frequency_cm-1": 108, "symmetry": "E (⊥ c)", "relative_intensity": 7, "raman_active": true, "kinetic_energy": "As 67%, Sr 29%"}, {"frequency_cm-1": 111, "symmetry": "A (∥ c)", "relative_intensity": 37, "raman_active": true, "kinetic_energy": "Sr 68%, As 32%"}, {"frequency_cm-1": 113, "symmetry": "E (⊥ c)", "relative_intensity": 17, "raman_active": true, "kinetic_energy": "Sr 66%, As 32%"}, {"frequency_cm-1": 113, "symmetry": "A (∥ c)", "relative_intensity": 0, "raman_active": true, "kinetic_energy": "As 58%, Sr 40%"}, {"frequency_cm-1": 115, "symmetry": "E (⊥ c)", "relative_intensity": 6, "raman_active": true, "kinetic_energy": "As 51%, Sr 46%"}, {"frequency_cm-1": 116, "symmetry": "A (∥ c)", "relative_intensity": 1, "raman_active": true, "kinetic_energy": "Sr 64%, As 28%"}, {"frequency_cm-1": 120, "symmetry": "A (∥ c)", "relative_intensity": 13, "raman_active": true, "kinetic_energy": "As 64%, Sr 31%"}, {"frequency_cm-1": 120, "symmetry": "E (⊥ c)", "relative_intensity": 13, "raman_active": true, "kinetic_energy": "Sr 50%, As 48%"}, {"frequency_cm-1": 125, "symmetry": "E (⊥ c)", "relative_intensity": 57, "raman_active": true, "kinetic_energy": "Sr 68%, As 31%"}, {"frequency_cm-1": 125, "symmetry": "A (∥ c)", "relative_intensity": 4, "raman_active": true, "kinetic_energy": "Sr 56%, As 35%"}, {"frequency_cm-1": 129, "symmetry": "E (⊥ c)", "relative_intensity": 7, "raman_active": true, "kinetic_energy": "Sr 49%, As 48%"}, {"frequency_cm-1": 131, "symmetry": "A (∥ c)", "relative_intensity": 0, "raman_active": true, "kinetic_energy": "As 48%, Sr 43%"}, {"frequency_cm-1": 133, "symmetry": "E (⊥ c)", "relative_intensity": 53, "raman_active": true, "kinetic_energy": "Sr 66%, As 33%"}, {"frequency_cm-1": 136, "symmetry": "E (⊥ c)", "relative_intensity": 49, "raman_active": true, "kinetic_energy": "Sr 68%, As 30%"}, {"frequency_cm-1": 136, "symmetry": "A (∥ c)", "relative_intensity": 0, "raman_active": true, "kinetic_energy": "Sr 53%, As 45%"}, {"frequency_cm-1": 140, "symmetry": "A (∥ c)", "relative_intensity": 10, "raman_active": true, "kinetic_energy": "Sr 59%, As 37%"}, {"frequency_cm-1": 143, "symmetry": "A (∥ c)", "relative_intensity": 93, "raman_active": true, "kinetic_energy": "As 63%, Sr 35%"}, {"frequency_cm-1": 145, "symmetry": "E (⊥ c)", "relative_intensity": 1, "raman_active": true, "kinetic_energy": "As 56%, Sr 40%"}, {"frequency_cm-1": 146, "symmetry": "E (⊥ c)", "relative_intensity": 94, "raman_active": true, "kinetic_energy": "As 58%, Sr 41%"}, {"frequency_cm-1": 149, "symmetry": "A (∥ c)", "relative_intensity": 13, "raman_active": true, "kinetic_energy": "As 56%, Sr 40%"}, {"frequency_cm-1": 152, "symmetry": "E (⊥ c)", "relative_intensity": 45, "raman_active": true, "kinetic_energy": "As 55%, Sr 40%"}, {"frequency_cm-1": 153, "symmetry": "A (∥ c)", "relative_intensity": 14, "raman_active": true, "kinetic_energy": "Sr 58%, As 41%"}, {"frequency_cm-1": 156, "symmetry": "E (⊥ c)", "relative_intensity": 52, "raman_active": true, "kinetic_energy": "As 52%, Sr 47%"}, {"frequency_cm-1": 156, "symmetry": "A (∥ c)", "relative_intensity": 0, "raman_active": true, "kinetic_energy": "Sr 47%, As 44%"}, {"frequency_cm-1": 159, "symmetry": "E (⊥ c)", "relative_intensity": 0, "raman_active": true, "kinetic_energy": "As 62%, Sr 35%"}, {"frequency_cm-1": 161, "symmetry": "A (∥ c)", "relative_intensity": 4, "raman_active": true, "kinetic_energy": "As 55%, Sr 41%"}, {"frequency_cm-1": 162, "symmetry": "E (⊥ c)", "relative_intensity": 100, "raman_active": true, "kinetic_energy": "As 53%, Sr 33%"}, {"frequency_cm-1": 167, "symmetry": "A (∥ c)", "relative_intensity": 0, "raman_active": true, "kinetic_energy": "As 68%, Sr 26%"}, {"frequency_cm-1": 169, "symmetry": "E (⊥ c)", "relative_intensity": 22, "raman_active": true, "kinetic_energy": "As 67%, Sr 22%"}, {"frequency_cm-1": 169, "symmetry": "A (∥ c)", "relative_intensity": 11, "raman_active": true, "kinetic_energy": "As 50%, Sr 40%"}, {"frequency_cm-1": 173, "symmetry": "A (∥ c)", "relative_intensity": 0, "raman_active": true, "kinetic_energy": "As 66%, Sn 27%", "motion": "stretches Sn–As symmetrically"}, {"frequency_cm-1": 185, "symmetry": "A (∥ c)", "relative_intensity": 2, "raman_active": true, "kinetic_energy": "As 86%", "motion": "stretches Sn–As symmetrically"}, {"frequency_cm-1": 202, "symmetry": "E (⊥ c)", "relative_intensity": 36, "raman_active": true, "kinetic_energy": "As 55%, Sn 38%", "motion": "stretches Sn–As antisymmetrically"}, {"frequency_cm-1": 214, "symmetry": "A (∥ c)", "relative_intensity": 0, "raman_active": true, "kinetic_energy": "Sn 58%, As 38%", "motion": "stretches Sn–As symmetrically"}, {"frequency_cm-1": 214, "symmetry": "E (⊥ c)", "relative_intensity": 38, "raman_active": true, "kinetic_energy": "As 57%, Sn 39%", "motion": "stretches Sn–As antisymmetrically"}]}, "ground_state": {"method": "r²SCAN+rVV10", "program": "dft", "energy_above_hull_meV_per_atom": 0, "magnetic_order": "none"}, "notes_on_the_results": {"notes": ["The second strongest line, at 146 cm⁻¹, is 94% as strong as the strongest, so a small error could make them change places.", "The Born charges, as means over directions and each element's atoms, are 2.38 for Sr, 1.75 for Sn and −3.21 for As. A line's dipole needn't follow from the mean Born charges, since their principal values run from 1.86 to 3.04 for Sr, from 0.51 to 3.11 for Sn and from −4.30 to −2.51 for As."]}, "run_times": {"this_property": ["r²SCAN+rVV10 finite-difference Γ-point phonons with their ground state (29 atoms, 32 k-points): 21 min on 16 vCPUs (AMD EPYC).", "r²SCAN DFPT permittivity and Born charges with their ground state (29 atoms, 32 k-points, further k-points of its own for the field's response): 2.6 min on 16 vCPUs (AMD EPYC).", "Together these used 6.3 vCPU-hours."]}}